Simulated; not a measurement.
{"formula": "Zr9S2", "space_group": "I4_1/amd", "property": "phonon spectrum", "method": {"name": "harmonic phonons by finite displacements in r²SCAN", "program": "The DFT code for the forces and phonopy 4.13 for the interpolation, with our own scripts for the force constants and sums", "known_error": "In our tests on crystals that r²SCAN makes metals without moments, the entropy at 298 K was typically 2% from the measured one and at worst 13% too low (13 crystals), the highest optical frequency at Γ, without any longitudinal shift, typically 4% and at worst 14% (14), and the zone's boundary wasn't tested."}, "notes": ["The force constants are from frozen waves at 3 distinct wavevectors, on a superlattice that is at least 13 Å across.", "The electrons are smeared by 0.15 eV, which weakens any anomaly that comes from the Fermi surface.", "The sums over the modes are given whether or not the crystal survives to each temperature, and leave out anharmonicity, thermal expansion and the electrons' part.", "The k-points can move a metal's low modes far: in our tests a denser mesh raised one by half in one metal, and made a large imaginary one real in another.", "An instability that the Fermi surface causes between the calculated wavevectors could be missed, as could a weak one to a uniform strain.", "The Debye temperature is that of a Debye spectrum with the same mean frequency, and can lie far from the usual one, which rests on the sound waves.", "The dispersion's lines are in the reciprocal axes of the conventional cell, and run from Γ up to the wave that doubles the primitive cell. A point with * is interpolated, which is least sure for the lowest branches, and can make a real mode imaginary. Only the lowest and the highest modes are listed, and … stands for the rest.", "Wavevectors q are in the reciprocal axes of the conventional cell."], "structure": {"origin_choice": 2, "cell": {"a": 9.814, "c": 19.215}, "sites": [["Zr", "8e", 0, 0.25, 0.0089], ["Zr", "16f", 0.1785, 0, 0], ["Zr", "16h", 0, 0.03, 0.8572], ["Zr", "16h", 0, 0.0782, 0.5702], ["Zr", "16h", 0, 0.1039, 0.3009], ["S", "16g", 0.2721, 0.5221, 0.875]], "relaxed_in": "r²SCAN", "starting_structure": "a measured one from the Crystallography Open Database"}, "values": {"has_imaginary_modes": false, "highest_frequency_cm-1": 358, "optical_frequencies_at_gamma_cm-1": [61, 75, 84, 84, 87, 87, 87, 87, 92, 92, 92, 97, 98, 98, 99, 99, 103, 104, 105, 106, 106, 108, 108, 112, 114, 114, 117, 120, 120, 121, 122, 123, 123, 124, 124, 128, 129, 129, 130, 131, 131, 133, 134, 134, 136, 140, 142, 144, 145, 145, 150, 150, 150, 152, 152, 154, 155, 156, 156, 156, 160, 161, 161, 161, 161, 162, 163, 163, 164, 164, 165, 165, 166, 168, 169, 170, 170, 170, 170, 175, 176, 176, 180, 180, 180, 182, 182, 182, 183, 183, 183, 184, 185, 188, 190, 190, 192, 192, 192, 196, 197, 197, 202, 204, 206, 252, 262, 262, 264, 264, 265, 267, 273, 274, 280, 286, 286, 288, 288, 294, 295, 335, 336, 347, 347, 349, 349, 354, 358], "frequencies_at_zone_boundary_cm-1": {"q = (0, 0, 1)": [51, 51, 52, 52, 69, 69, 79, 79, 89, 89, 90, 90, 91, 91, 94, 94, 94, 94, 100, 100, 102, 102, 105, 105, 115, 115, 119, 119, 120, 120, 122, 122, 123, 123, 124, 124, 127, 127, 127, 127, 128, 128, 129, 129, 130, 130, 134, 134, 140, 140, 142, 142, 143, 143, 144, 144, 147, 147, 153, 153, 155, 155, 156, 156, 158, 158, 161, 161, 161, 161, 162, 162, 163, 163, 167, 167, 169, 169, 172, 172, 176, 176, 177, 177, 178, 178, 180, 180, 181, 181, 181, 181, 185, 185, 187, 187, 187, 187, 190, 190, 196, 196, 198, 198, 201, 201, 205, 205, 257, 257, 261, 261, 266, 266, 269, 269, 278, 278, 287, 287, 288, 288, 294, 294, 338, 338, 346, 346, 348, 348, 357, 357], "q = (1/2, 1/2, 0)": [62, 62, 66, 66, 70, 70, 71, 71, 79, 79, 83, 83, 87, 87, 90, 90, 92, 92, 104, 104, 109, 109, 112, 112, 116, 116, 117, 117, 120, 120, 121, 121, 126, 126, 126, 126, 127, 127, 130, 130, 132, 132, 133, 133, 138, 138, 139, 139, 142, 142, 142, 142, 145, 145, 147, 147, 148, 148, 152, 152, 152, 152, 153, 153, 155, 155, 156, 156, 156, 156, 157, 157, 160, 160, 160, 160, 164, 164, 164, 164, 170, 170, 174, 174, 179, 179, 179, 179, 182, 182, 182, 182, 187, 187, 188, 188, 191, 191, 194, 194, 196, 196, 199, 199, 201, 201, 204, 204, 258, 258, 266, 266, 267, 267, 274, 274, 284, 284, 285, 285, 287, 287, 287, 287, 337, 337, 348, 348, 348, 348, 356, 356]}, "dispersion_cm-1": {"(ζ, 0, 0)": {"ζ = 0": [0, 0, 0, 61, 75, 84, 84, 87, 87, 87, 87, 92, 92, 92, 97, 98, 98, 99, 99, 103, 104, 105, "…", 336, 347, 347, 349, 349, 354, 358], "ζ = 1/2*": [46, 49, 62, 64, 66, 70, 73, 76, 83, 85, 86, 87, 89, 92, 92, "…", 348, 348, 349, 355, 357], "ζ = 1": [51, 51, 52, 52, 69, 69, 79, 79, 89, 89, 90, 90, 91, 91, 94, 94, 94, 94, 100, 100, 102, 102, 105, 105, 115, 115, 119, 119, 120, 120, "…", 294, 294, 338, 338, 346, 346, 348, 348, 357, 357]}, "(ζ, ζ, 0)": {"ζ = 0": [0, 0, 0, 61, 75, 84, 84, 87, 87, 87, 87, 92, 92, 92, 97, 98, 98, 99, 99, 103, 104, 105, "…", 336, 347, 347, 349, 349, 354, 358], "ζ = 1/4*": [34, 36, 63, 63, 73, 78, 79, 81, 82, 82, 84, 86, 87, 89, 90, "…", 337, 347, 347, 349, 349, 355, 357], "ζ = 1/2": [62, 62, 66, 66, 70, 70, 71, 71, 79, 79, 83, 83, 87, 87, 90, 90, 92, 92, 104, 104, 109, 109, 112, 112, 116, 116, 117, 117, 120, 120, "…", 287, 287, 287, 287, 337, 337, 348, 348, 348, 348, 356, 356]}, "(0, 0, ζ)": {"ζ = 0": [0, 0, 0, 61, 75, 84, 84, 87, 87, 87, 87, 92, 92, 92, 97, 98, 98, 99, 99, 103, 104, 105, "…", 336, 347, 347, 349, 349, 354, 358], "ζ = 1/2*": [27, 27, 46, 63, 73, 73, 74, 86, 89, 89, 89, 92, 92, 94, 94, 95, 96, 96, 98, 100, 100, "…", 340, 341, 341, 352, 354, 354, 355], "ζ = 1": [51, 51, 52, 52, 69, 69, 79, 79, 89, 89, 90, 90, 91, 91, 94, 94, 94, 94, 100, 100, 102, 102, 105, 105, 115, 115, 119, 119, 120, 120, "…", 294, 294, 338, 338, 346, 346, 348, 348, 357, 357]}}, "density_of_states": {"bin_width_cm-1": 20, "percent_of_modes": [0, 0, 1, 4, 8, 9, 14, 17, 12, 13, 3, 0, 1, 5, 6, 0, 1, 5]}, "mean_frequency_cm-1": 170, "mean_frequency_by_element_cm-1": {"Zr": 147, "S": 272}, "debye_temperature_of_the_mean_frequency_K": 326, "widest_gap_cm-1": 46, "branch_groups": [{"branches": 108, "range_cm-1": [0, 206], "kinetic_energy_percent": {"Zr": 96}}, {"branches": 16, "range_cm-1": [252, 295], "kinetic_energy_percent": {"S": 81, "Zr": 19}}, {"branches": 8, "range_cm-1": [335, 358], "kinetic_energy_percent": {"S": 84, "Zr": 16}}], "zero_point_energy_meV_per_atom": 31.6, "vibrational_free_energy_meV_per_atom": {"50 K": 31, "100 K": 28, "200 K": 10, "298 K": -20, "600 K": -152, "1000 K": -386}, "vibrational_entropy_J_per_K_mol_atoms": {"50 K": 2.8, "100 K": 10.6, "200 K": 23.8, "298 K": 32.9, "600 K": 49.7, "1000 K": 62.4}, "isochoric_heat_capacity_J_per_K_mol_atoms": {"50 K": 6.7, "100 K": 15.7, "200 K": 21.8, "298 K": 23.4, "600 K": 24.5, "1000 K": 24.8}, "isochoric_specific_heat_at_298_K_J_per_g_K": 0.291, "mean_on_site_force_constant_N_per_m": {"Zr": 130, "S": 149}, "rms_displacement_along_one_axis_at_298_K_Å": {"Zr": 0.076, "S": 0.076}, "rms_displacement_along_one_axis_at_0_K_Å": {"Zr": 0.038, "S": 0.047}, "rms_displacement_by_axis_at_298_K_Å": {"Zr": {"c": 0.077, "perpendicular to c": 0.076}, "S": {"c": 0.07, "perpendicular to c": 0.078}}}, "ground_state": {"method": "r²SCAN", "program": "dft", "energy_above_hull_meV_per_atom": 0, "magnetic_order": "none"}, "notes_on_the_results": {"notes": ["The zone's boundary is listed only where a wave doubles the cell. The softest mode there has 93% of its kinetic energy on Zr, and moves the atoms mostly perpendicular to c. Zr moves furthest."]}, "run_times": {"this_property": ["r²SCAN single point, 50 runs: from 24 s (44 atoms, 64 k-points) to 7.1 min (88 atoms, 32 k-points) on 16 vCPUs (AMD EPYC), summing to 2.8 h.", "phonopy, phonon spectrum and thermal properties from given force constants (44 atoms): 3 s on 4 vCPUs (Intel Xeon).", "phonopy, phonon density of states from given force constants (44 atoms): 2 s on 4 vCPUs (Intel Xeon).", "phonopy, phonon dispersion from given force constants (44 atoms): 1 s on 4 vCPUs (Intel Xeon).", "Together these used 44 vCPU-hours."]}}